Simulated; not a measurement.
{"formula": "Cs3PCl7", "space_group": "P4/mbm", "property": "magnetic ground state among collinear orders", "method": {"name": "r²SCAN+rVV10", "program": "dft", "known_error": "On insulators without a U in our tests, it told rightly whether a magnet has a net moment or is an antiferromagnet in 124 of 135, missed measured ordered moments by 0.4 μB on average, and gave an order to 9 of 22 that really have none. Its competing phases and elements may have used any of our builds. Put on one zero, their energies agreed within 0.13 meV per atom in nine of ten, but about one magnetic run in fifty ended in another state."}, "notes": ["The moments are spins alone, and a site's is that within a sphere whose radius is about 0.4 of its atom's shortest bond.", "A label such as Cl2 counts that element's sites, in the structure's order."], "caution": "Some of these results are doubtful; see the notes after them.", "values": {"magnetic_order": "antiferromagnetic", "kind_of_order_is_decided_in_this_method": true, "net_moment_μB_per_formula_unit": 0.0, "site_moments_μB": {"P": [0.23, -0.23], "Cl2": [0.1, -0.1], "Cl3": [0.08, -0.08]}, "list_of_orders": [{"order": "the ground state's order (spins opposed in none of the P–P pairs at 6.90 Å and all at 7.14 Å)", "energy_meV_per_magnetic_atom": -5.6}, {"order": "spins opposed in half of the P–P pairs at 6.90 Å and all at 7.14 Å", "energy_meV_per_magnetic_atom": -5.4}, {"order": "spins opposed in all of the P–P pairs at 6.90 Å and all at 7.14 Å", "energy_meV_per_magnetic_atom": -4.5}, {"order": "parallel spins", "energy_meV_per_magnetic_atom": 0}]}, "structure": {"cell": {"a": 9.764, "c": 7.143}, "sites": [["Cs", "2a", 0, 0, 0], ["Cs", "4h", 0.1793, 0.6793, 0.5], ["P", "2d", 0, 0.5, 0], ["Cl", "2b", 0, 0, 0.5], ["Cl", "4g", 0.1641, 0.6641, 0], ["Cl", "8k", 0.383, 0.883, 0.2267]], "relaxed_in": "r²SCAN+rVV10", "starting_structure": "a calculated one from the Alexandria database"}, "ground_state": {"method": "r²SCAN+rVV10", "program": "dft", "energy_above_hull_meV_per_atom": 34}, "notes_on_the_results": {"notes": ["By their coarse meshes of k-points, the list's energies can be several meV off.", "Spins are parallel out to 6.90 Å, and opposed in all of the P–P pairs at 7.14 Å and in none at 9.76 Å. The spins form alternating (001) layers, 7.1 Å apart. With its spins parallel, the net moment is 1.00 μB per formula unit, which counts the spin outside the spheres too.", "This is the lowest state found from seven collinear starts. The list's distances and energies, per P, are from rougher runs with fewer k-points, on the structure relaxed from parallel spins. With the full k-points, and relaxed only where that promised a gain, this state lies 5.4 meV per P below parallel spins. Relaxing this order promised next to no gain, so its structure is the one to which the parallel start relaxed. The list leaves out further states, from +0.1 up.", "In r²SCAN+rVV10, a gap as narrow as this crystal's is often half the real one, or less."]}}